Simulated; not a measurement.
{"series": "A free film of a compound in the phase monoclinic (P2₁/c) with (-111) faces, 2 layers of cations thick, with its lattice free, bare", "what_changes": "the compound", "about": "These values are gathered from the members' own records, and the series may have further members that aren't given here. A pair of members is compared in the methods that have both. The methods disagree on it if two put it in opposite orders, each by more than any stated margin, and it's otherwise too close to tell if one is within that margin. Signs are counted likewise. A percentage is null where the mean size is within the margin. Agreement between methods doesn't show that they're right.", "quantities": [{"quantity": "the mean surface energy of its two faces, in J/m²", "methods_and_checks": ["Single points, in VASP unless another code is named, on r²SCAN+rVV10 structures that the learned potential PET-MAD searched, at 0 K with static nuclei. One-shot HSE06 is HSE06's energy and levels on r²SCAN+rVV10's orbitals, without self-consistency. r²SCAN+rVV10's bare surface energies, as means over Wulff shapes, against 17 measured on oxides, nearly all by calorimetry on powders: 28% off on average (our mark is 25%), and 7 are too large in size; the changes between them are 79% off (mark 50%), and 37 of 49 go the right way. This missed our marks. The measurements disagree too: monoclinic ZrO2 has 3.45 J/m² by its heat of solution (Radha et al., 2009), and 1.93 by that of adsorbing water (Drazin and Castro, 2015). r²SCAN+rVV10's shifts of the outer atoms, against 18 from diffraction on TiO2, Al2O3, MgO and ZnO: 64% off on average (our mark is 40%), and 12 are too large in size; 16 of 18 have the right sign. This missed our marks. A search with twice the effort, from another seed, found a lower form, by over 0.02 J/m², in 0 of 40 bare films that keep their phase. The largest gain was 0.00 J/m², or 0% of their mean surface energy. The records give the forms so found, but a film with no such start may have missed as much."], "members": [{"member": "HfO2", "r²SCAN+rVV10": 1.374, "r²SCAN": 1.165, "PBEsol": 1.078, "LDA": 1.251, "one-shot HSE06": 1.027, "HSE06": 1.024}, {"member": "ZrO2", "r²SCAN+rVV10": 1.243, "r²SCAN": 1.051, "PBEsol": 0.973, "LDA": 1.142, "one-shot HSE06": 0.935, "HSE06": 0.935}, {"member": "Hf0.5Zr0.5O2", "r²SCAN+rVV10": 1.304, "r²SCAN": 1.104, "PBEsol": 1.023, "LDA": 1.194, "one-shot HSE06": 0.979, "HSE06": 0.977}], "agreement": {"margin": 0.02, "all methods": {"on_each_member's_sign": {"agree": 3, "disagree": 0}, "on_each_pair's_order": {"agree": 3, "disagree": 0}}, "r²SCAN against r²SCAN+rVV10": {"on_each_member's_sign": {"agree": 3, "disagree": 0}, "on_each_pair's_order": {"agree": 3, "disagree": 0}, "mean_difference": -0.2, "mean_absolute_difference_as_percent_of_the_mean_size": 15.3, "mean_absolute_difference_in_changes_between_members_as_percent_of_their_mean_size": 13.0}, "PBEsol against r²SCAN+rVV10": {"on_each_member's_sign": {"agree": 3, "disagree": 0}, "on_each_pair's_order": {"agree": 3, "disagree": 0}, "mean_difference": -0.282, "mean_absolute_difference_as_percent_of_the_mean_size": 21.6, "mean_absolute_difference_in_changes_between_members_as_percent_of_their_mean_size": 19.8}, "LDA against r²SCAN+rVV10": {"on_each_member's_sign": {"agree": 3, "disagree": 0}, "on_each_pair's_order": {"agree": 3, "disagree": 0}, "mean_difference": -0.111, "mean_absolute_difference_as_percent_of_the_mean_size": 8.5, "mean_absolute_difference_in_changes_between_members_as_percent_of_their_mean_size": 16.8}, "one-shot HSE06 against r²SCAN+rVV10": {"on_each_member's_sign": {"agree": 3, "disagree": 0}, "on_each_pair's_order": {"agree": 3, "disagree": 0}, "mean_difference": -0.327, "mean_absolute_difference_as_percent_of_the_mean_size": 25.0, "mean_absolute_difference_in_changes_between_members_as_percent_of_their_mean_size": 29.8}, "HSE06 against r²SCAN+rVV10": {"on_each_member's_sign": {"agree": 3, "disagree": 0}, "on_each_pair's_order": {"agree": 3, "disagree": 0}, "mean_difference": -0.328, "mean_absolute_difference_as_percent_of_the_mean_size": 25.1, "mean_absolute_difference_in_changes_between_members_as_percent_of_their_mean_size": 32.1}}}, {"quantity": "the film's energy over the compound's usual crystal, in meV per cation", "methods_and_checks": ["Single points, in VASP unless another code is named, on r²SCAN+rVV10 structures that the learned potential PET-MAD searched, at 0 K with static nuclei. One-shot HSE06 is HSE06's energy and levels on r²SCAN+rVV10's orbitals, without self-consistency. r²SCAN+rVV10's bare surface energies, as means over Wulff shapes, against 17 measured on oxides, nearly all by calorimetry on powders: 28% off on average (our mark is 25%), and 7 are too large in size; the changes between them are 79% off (mark 50%), and 37 of 49 go the right way. This missed our marks. The measurements disagree too: monoclinic ZrO2 has 3.45 J/m² by its heat of solution (Radha et al., 2009), and 1.93 by that of adsorbing water (Drazin and Castro, 2015). r²SCAN+rVV10's shifts of the outer atoms, against 18 from diffraction on TiO2, Al2O3, MgO and ZnO: 64% off on average (our mark is 40%), and 12 are too large in size; 16 of 18 have the right sign. This missed our marks. A search with twice the effort, from another seed, found a lower form, by over 0.02 J/m², in 0 of 40 bare films that keep their phase. The largest gain was 0.00 J/m², or 0% of their mean surface energy. The records give the forms so found, but a film with no such start may have missed as much."], "members": [{"member": "HfO2", "r²SCAN+rVV10": 933.8, "r²SCAN": 791.7, "PBEsol": 732.7, "LDA": 850.5, "one-shot HSE06": 698.3, "HSE06": 696.2}, {"member": "ZrO2", "r²SCAN+rVV10": 860.5, "r²SCAN": 727.8, "PBEsol": 673.8, "LDA": 790.8, "one-shot HSE06": 647.4, "HSE06": 647.2}, {"member": "Hf0.5Zr0.5O2", "r²SCAN+rVV10": 894.8, "r²SCAN": 757.4, "PBEsol": 701.8, "LDA": 819.4, "one-shot HSE06": 671.4, "HSE06": 670.3}], "agreement": {"margin": 7.0, "all methods": {"on_each_member's_sign": {"agree": 3, "disagree": 0}, "on_each_pair's_order": {"agree": 3, "disagree": 0}}, "r²SCAN against r²SCAN+rVV10": {"on_each_member's_sign": {"agree": 3, "disagree": 0}, "on_each_pair's_order": {"agree": 3, "disagree": 0}, "mean_difference": -137.0, "mean_absolute_difference_as_percent_of_the_mean_size": 15.3, "mean_absolute_difference_in_changes_between_members_as_percent_of_their_mean_size": 12.8}, "PBEsol against r²SCAN+rVV10": {"on_each_member's_sign": {"agree": 3, "disagree": 0}, "on_each_pair's_order": {"agree": 3, "disagree": 0}, "mean_difference": -194.0, "mean_absolute_difference_as_percent_of_the_mean_size": 21.6, "mean_absolute_difference_in_changes_between_members_as_percent_of_their_mean_size": 19.6}, "LDA against r²SCAN+rVV10": {"on_each_member's_sign": {"agree": 3, "disagree": 0}, "on_each_pair's_order": {"agree": 3, "disagree": 0}, "mean_difference": -76.1, "mean_absolute_difference_as_percent_of_the_mean_size": 8.5, "mean_absolute_difference_in_changes_between_members_as_percent_of_their_mean_size": 18.6}, "one-shot HSE06 against r²SCAN+rVV10": {"on_each_member's_sign": {"agree": 3, "disagree": 0}, "on_each_pair's_order": {"agree": 3, "disagree": 0}, "mean_difference": -224.0, "mean_absolute_difference_as_percent_of_the_mean_size": 25.0, "mean_absolute_difference_in_changes_between_members_as_percent_of_their_mean_size": 30.6}, "HSE06 against r²SCAN+rVV10": {"on_each_member's_sign": {"agree": 3, "disagree": 0}, "on_each_pair's_order": {"agree": 3, "disagree": 0}, "mean_difference": -225.0, "mean_absolute_difference_as_percent_of_the_mean_size": 25.1, "mean_absolute_difference_in_changes_between_members_as_percent_of_their_mean_size": 33.2}}}, {"quantity": "the film's gap, in eV", "methods_and_checks": ["Single points, in VASP unless another code is named, on r²SCAN+rVV10 structures that the learned potential PET-MAD searched, at 0 K with static nuclei. One-shot HSE06 is HSE06's energy and levels on r²SCAN+rVV10's orbitals, without self-consistency. The crystals' ionisation energies in HSE06, one-shot or self-consistent, against 9 from photoemission on oxides and GaN: 7% off on average (our mark is 10%), and 3 are too large in size; the changes between them are 71% off (mark 50%), and 24 of 27 go the right way. This missed our marks. A search with twice the effort, from another seed, found a lower form, by over 0.02 J/m², in 0 of 40 bare films that keep their phase. The largest gain was 0.00 J/m², or 0% of their mean surface energy. The records give the forms so found, but a film with no such start may have missed as much. One-shot gaps are wider than self-consistent ones by 10% in TiO2, 32% in CeO2, and within 5% of them in our other compounds that had both."], "members": [{"member": "HfO2", "r²SCAN+rVV10": 4.82, "one-shot HSE06": 5.99, "HSE06": 5.86}, {"member": "ZrO2", "r²SCAN+rVV10": 4.49, "one-shot HSE06": 5.69, "HSE06": 5.59}, {"member": "Hf0.5Zr0.5O2", "r²SCAN+rVV10": 4.62, "one-shot HSE06": 5.84, "HSE06": 5.73}], "agreement": {"margin": 0.05, "all methods": {"on_each_member's_sign": {"agree": 3, "disagree": 0}, "on_each_pair's_order": {"agree": 3, "disagree": 0}}, "one-shot HSE06 against r²SCAN+rVV10": {"on_each_member's_sign": {"agree": 3, "disagree": 0}, "on_each_pair's_order": {"agree": 3, "disagree": 0}, "mean_difference": 1.2, "mean_absolute_difference_as_percent_of_the_mean_size": 25.8, "mean_absolute_difference_in_changes_between_members_as_percent_of_their_mean_size": 15.2}, "HSE06 against r²SCAN+rVV10": {"on_each_member's_sign": {"agree": 3, "disagree": 0}, "on_each_pair's_order": {"agree": 3, "disagree": 0}, "mean_difference": 1.08, "mean_absolute_difference_as_percent_of_the_mean_size": 23.3, "mean_absolute_difference_in_changes_between_members_as_percent_of_their_mean_size": 21.2}}}, {"quantity": "the crystal's ionisation energy through the film's faces, as their mean, in eV", "methods_and_checks": ["Single points, in VASP unless another code is named, on r²SCAN+rVV10 structures that the learned potential PET-MAD searched, at 0 K with static nuclei. One-shot HSE06 is HSE06's energy and levels on r²SCAN+rVV10's orbitals, without self-consistency. The crystals' ionisation energies in HSE06, one-shot or self-consistent, against 9 from photoemission on oxides and GaN: 7% off on average (our mark is 10%), and 3 are too large in size; the changes between them are 71% off (mark 50%), and 24 of 27 go the right way. This missed our marks. A search with twice the effort, from another seed, found a lower form, by over 0.02 J/m², in 0 of 40 bare films that keep their phase. The largest gain was 0.00 J/m², or 0% of their mean surface energy. The records give the forms so found, but a film with no such start may have missed as much. One-shot gaps are wider than self-consistent ones by 10% in TiO2, 32% in CeO2, and within 5% of them in our other compounds that had both."], "members": [{"member": "HfO2", "r²SCAN+rVV10": 7.24, "one-shot HSE06": 7.97, "HSE06": 7.94}, {"member": "ZrO2", "r²SCAN+rVV10": 7.12, "one-shot HSE06": 7.86, "HSE06": 7.82}, {"member": "Hf0.5Zr0.5O2", "r²SCAN+rVV10": 7.17, "one-shot HSE06": 7.9, "HSE06": 7.87}], "agreement": {"margin": 0.05, "all methods": {"on_each_member's_sign": {"agree": 3, "disagree": 0}, "on_each_pair's_order": {"agree": 2, "disagree": 0, "too_close_to_tell": 1}}, "one-shot HSE06 against r²SCAN+rVV10": {"on_each_member's_sign": {"agree": 3, "disagree": 0}, "on_each_pair's_order": {"agree": 2, "disagree": 0, "too_close_to_tell": 1}, "mean_difference": 0.733, "mean_absolute_difference_as_percent_of_the_mean_size": 10.2, "mean_absolute_difference_in_changes_between_members_as_percent_of_their_mean_size": 8.3}, "HSE06 against r²SCAN+rVV10": {"on_each_member's_sign": {"agree": 3, "disagree": 0}, "on_each_pair's_order": {"agree": 2, "disagree": 0, "too_close_to_tell": 1}, "mean_difference": 0.7, "mean_absolute_difference_as_percent_of_the_mean_size": 9.8, "mean_absolute_difference_in_changes_between_members_as_percent_of_their_mean_size": 0.0}}}, {"quantity": "the mean strain of the free lattice, in per cent", "methods_and_checks": ["Single points, in VASP unless another code is named, on r²SCAN+rVV10 structures that the learned potential PET-MAD searched, at 0 K with static nuclei. One-shot HSE06 is HSE06's energy and levels on r²SCAN+rVV10's orbitals, without self-consistency. It hasn't been checked against measurements. A search with twice the effort, from another seed, found a lower form, by over 0.02 J/m², in 0 of 40 bare films that keep their phase. The largest gain was 0.00 J/m², or 0% of their mean surface energy. The records give the forms so found, but a film with no such start may have missed as much."], "members": [{"member": "HfO2", "r²SCAN+rVV10": -2.79}, {"member": "ZrO2", "r²SCAN+rVV10": -2.82}, {"member": "Hf0.5Zr0.5O2", "r²SCAN+rVV10": -2.8}]}]}